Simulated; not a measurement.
{"formula": "C18H12N2O6", "space_group": "P-1", "property": "relaxed structure and formation energy", "method": {"name": "r²SCAN+rVV10", "program": "dft", "known_error": "On molecular and organic crystals with hydrogen in our tests, none with a Hubbard U, it put 14 formation energies 0.1 eV per atom below their measured enthalpies, and made volumes 5% too small, on average. Its competing phases and elements may have used any of our builds. Put on one zero, their energies agreed within 0.13 meV per atom in nine of ten, but about one magnetic run in fifty ended in another state."}, "notes": ["The hull is built from a list of measured and predicted phases of these elements, in the same method. Most of those were relaxed by a learned potential and then loosely by DFT, which in a few left the potential's cell as it was.", "The formation energy leaves out zero-point energy, which matters with so much hydrogen.", "The cohesive energy is relative to free atoms, and not to free molecules.", "An organic compound can lie far above the hull and still keep, since its bonds change only over high barriers.", "The groups are judged by their atoms' distances, and leave out bonds to metals.", "A label such as C1 counts that element's sites, in the structure's order.", "The formation energy is relative to graphite, H₂ molecules, O₂ molecules and N₂ molecules.", "Our list of phases has no other structure of this formula, so none was compared.", "In a crystal of molecules, the gap in r²SCAN+rVV10 was typically 35 to 45% narrower than by G₀W₀ in our tests."], "structure": {"cell": {"a": 6.996, "b": 10.161, "c": 11.537, "alpha": 92.72, "beta": 103.68, "gamma": 110.38}, "sites": [["C", "2i", 0.0157, 0.4998, 0.1228], ["C", "2i", 0.0654, 0.4089, 0.9389], ["C", "2i", 0.0482, 0.0935, 0.6049], ["C", "2i", 0.0797, 0.4096, 0.0609], ["C", "2i", 0.1507, 0.9491, 0.4764], ["C", "2i", 0.1955, 0.042, 0.5798], ["C", "2i", 0.2824, 0.9829, 0.0811], ["C", "2i", 0.2979, 0.2443, 0.2979], ["C", "2i", 0.3003, 0.3482, 0.2226], ["C", "2i", 0.3134, 0.8842, 0.7576], ["C", "2i", 0.3478, 0.9173, 0.1762], ["C", "2i", 0.3782, 0.4877, 0.6426], ["C", "2i", 0.3813, 0.592, 0.5683], ["C", "2i", 0.3803, 0.8179, 0.852], ["C", "2i", 0.42, 0.1151, 0.068], ["C", "2i", 0.45, 0.0174, 0.7447], ["C", "2i", 0.4587, 0.274, 0.4025], ["C", "2i", 0.4622, 0.4824, 0.2516], ["H", "2i", 0.0273, 0.4984, 0.218], ["H", "2i", 0.1196, 0.3388, 0.8934], ["H", "2i", 0.0889, 0.1641, 0.6877], ["H", "2i", 0.1284, 0.9329, 0.0174], ["H", "2i", 0.1584, 0.8327, 0.6948], ["H", "2i", 0.1704, 0.1412, 0.2722], ["H", "2i", 0.2686, 0.9097, 0.4597], ["H", "2i", 0.248, 0.8139, 0.1897], ["H", "2i", 0.2494, 0.3855, 0.6173], ["H", "2i", 0.2798, 0.7147, 0.865], ["H", "2i", 0.4613, 0.1963, 0.463], ["H", "2i", 0.4646, 0.561, 0.1912], ["O", "2i", 0.0945, 0.4361, 0.4226], ["O", "2i", 0.1428, 0.3081, 0.1178], ["O", "2i", 0.1829, 0.1212, 0.8941], ["O", "2i", 0.2021, 0.6588, 0.4019], ["O", "2i", 0.3989, 0.0933, 0.657], ["O", "2i", 0.4768, 0.3028, 0.9599], ["N", "2i", 0.2155, 0.5604, 0.4574], ["N", "2i", 0.3562, 0.1841, 0.968]], "relaxed_in": "r²SCAN+rVV10", "before_relaxation": {"source": "a measured one from the Crystallography Open Database", "space_group": "P-1", "cell": {"a": 7.286, "b": 10.138, "c": 12.084, "alpha": 91.97, "beta": 106.5, "gamma": 110.15}, "sites": [["C", "2i", 0.0186, 0.4988, 0.1185], ["C", "2i", 0.0635, 0.4098, 0.9428], ["C", "2i", 0.0724, 0.0809, 0.6101], ["C", "2i", 0.081, 0.4099, 0.0605], ["C", "2i", 0.1296, 0.9497, 0.4602], ["C", "2i", 0.1987, 0.0305, 0.5692], ["C", "2i", 0.2849, 0.9814, 0.0879], ["C", "2i", 0.3003, 0.2504, 0.2984], ["C", "2i", 0.3049, 0.3508, 0.2221], ["C", "2i", 0.3191, 0.8777, 0.751], ["C", "2i", 0.3504, 0.9242, 0.1876], ["C", "2i", 0.3757, 0.4847, 0.6453], ["C", "2i", 0.3812, 0.5857, 0.5701], ["C", "2i", 0.3849, 0.8199, 0.8503], ["C", "2i", 0.419, 0.1092, 0.0712], ["C", "2i", 0.4533, 0.0053, 0.733], ["C", "2i", 0.4599, 0.2821, 0.4032], ["C", "2i", 0.4658, 0.4832, 0.2491], ["H", "2i", 0.0317, 0.4973, 0.1989], ["H", "2i", 0.1071, 0.3483, 0.9047], ["H", "2i", 0.1229, 0.1356, 0.6853], ["H", "2i", 0.1521, 0.9345, 0.0326], ["H", "2i", 0.1854, 0.8314, 0.6964], ["H", "2i", 0.1891, 0.1611, 0.279], ["H", "2i", 0.2186, 0.9158, 0.4339], ["H", "2i", 0.2618, 0.8373, 0.2017], ["H", "2i", 0.2654, 0.395, 0.6249], ["H", "2i", 0.2969, 0.7328, 0.8645], ["H", "2i", 0.4602, 0.2144, 0.4557], ["H", "2i", 0.4673, 0.5505, 0.1963], ["O", "2i", 0.091, 0.4286, 0.4269], ["O", "2i", 0.1478, 0.3075, 0.1167], ["O", "2i", 0.1781, 0.1078, 0.8968], ["O", "2i", 0.2043, 0.6497, 0.4016], ["O", "2i", 0.4061, 0.0688, 0.6353], ["O", "2i", 0.469, 0.2857, 0.9538], ["N", "2i", 0.2143, 0.5523, 0.4587], ["N", "2i", 0.3508, 0.1714, 0.9668]]}}, "values": {"formation_energy_eV_per_atom": -0.107, "energy_above_hull_meV_per_atom": 423, "cohesive_energy_eV_per_atom": 5.2, "band_gap_eV": 2.2, "gap_is_direct": false, "least_direct_gap_eV": 2.28, "density_g_per_cm3": 1.58, "volume_Å3_per_atom": 9.73, "magnetic_order": "none", "covalent_groups_of_non_metals_per_formula_unit": {"C18H12N2O6": 1}, "dimensions_of_bonding": 0, "is_polar": false, "nearest_neighbours_Å": {"C–H": 1.08, "O–N": 1.23, "C–O": 1.36, "C–C": 1.38}, "neighbours": {"C1, C2, C3, C5, C7, C8, C10, C11, C12, C14, C17 and C18": "1 H at 1.08 Å and 2 C at 1.38 to 1.40 Å (C–C–C 119 to 120°)", "C4, C6, C9 and C16": "2 C at 1.39 to 1.40 Å and 1 O at 1.36 to 1.39 Å", "C13 and C15": "2 C at 1.39 Å and 1 N at 1.44 Å", "H1, H2, H3, H4, H5, H6, H7, H8, H9, H10, H11 and H12": "1 C at 1.08 Å", "O1, O3, O4 and O6": "1 N at 1.23 Å", "O2 and O5": "2 C at 1.36 to 1.39 Å (119 to 120° apart)", "N1 and N2": "2 O at 1.23 Å (123° apart) and 1 C at 1.44 Å"}, "lowest_mixture_of_other_formulas": [{"formula": "(NH4)4(CO3)(HCO3)2·H2O", "space_group": "Fmm2", "share_of_atoms": 0.487, "formation_energy_eV_per_atom": -0.915, "structure_is_from": "the Materials Project"}, {"formula": "C", "share_of_atoms": 0.434}, {"formula": "H2O", "space_group": "R-3", "share_of_atoms": 0.079, "formation_energy_eV_per_atom": -1.067, "structure_is_from": "the Materials Project"}], "energy_above_that_mixture_meV_per_atom": 423}, "measured": ["Measured at 173 K: a = 7.286 Å, b = 10.138 Å, c = 12.084 Å, α = 91.97°, β = 106.50° and γ = 110.15° (Butt et al., Acta Crystallographica E, 2006; COD 2210422). The relaxed volume is 7.0% smaller. In the measured cell, the relaxed fractional coordinates put the farthest atom 0.45 Å from its measured place."], "notes_on_the_results": {"notes": ["DFT reaches this structure both by itself and after a learned potential has taken the relaxation's first steps. No distortion of lower symmetry was looked for, except any that an order of spins or orbitals brings, so the crystal may be unstable against one.", "Its volume ends 7% smaller than in the measured structure from which it began. The calculation leaves out thermal and zero-point expansion.", "The strongest bonds, judged by their lengths, form separate C₁₈H₁₂O₆N₂ groups, and the shortest contact between those is H–O at 2.30 Å. Between atoms other than H it is O–N at 2.84 Å.", "No moments survive from a start with parallel spins.", "The band gap is indirect, from the zone-boundary point k = (0.5, 0, 0) to Γ. The least direct gap lies at the zone-boundary point k = (0.5, −0.5, 0). Here k is in the reciprocal axes of the conventional cell."]}, "run_times": {"relaxation_and_ground_state": ["The learned potential PET-MAD, first guess at the structure, which DFT may not use (76 atoms): 2.6 min on 4 vCPUs (AMD EPYC).", "r²SCAN+rVV10 single point, 2 runs (76 atoms, spin-polarised): 15 s (16 k-points) and 32 s (12 k-points) on 16 vCPUs.", "r²SCAN+rVV10 relaxation, 5 runs (76 atoms): from 7 s (12 k-points, 2 steps) to 58 s (12 k-points, 13 steps) on 16 vCPUs, summing to 2.5 min.", "r²SCAN+rVV10 single point with band energies, 2 runs (76 atoms, 18 k-points): 26 s (bands at 75 k-points) and 43 s (bands at 67 k-points) on 16 vCPUs.", "Together these used 81 vCPU-minutes."]}}